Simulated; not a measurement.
{"formula": "Au2GeBi", "space_group": "R3m", "property": "Bader charges", "method": {"name": "r²SCAN, with Bader's analysis of the density", "program": "our DFT code", "known_error": "In our tests on over 100 crystals, our DFT code's and VASP's mean charges of an element differed by 0.01 e in the median, and by about 0.3 e at most, in perchlorates, where our DFT code's match a calculation with all the electrons."}, "notes": ["A Bader charge is not an oxidation state: in a salt it's usually smaller, and in an alloy it also counts how the atoms share the space.", "Our own script averages the atoms' charges, and gives any maximum of the density on a bond between two like atoms of a non-metal or metalloid to those atoms.", "Electrons between the atoms, as in an electride, count as an atom's unless the density has a maximum there.", "The values leave out spin–orbit coupling."], "structure": {"cell": {"a": 4.078, "c": 18.869}, "sites": [["Au", "3a", 0, 0, 0], ["Au", "3a", 0, 0, 0.1989], ["Ge", "3a", 0, 0, 0.5982], ["Bi", "3a", 0, 0, 0.7679]], "relaxed_in": "r²SCAN", "starting_structure": "a calculated one from the Alexandria database"}, "values": {"mean_charges_e": {"Au": -0.53, "Ge": 0.46, "Bi": 0.59}, "mean_basin_volumes_Å3": {"Au": 24.2, "Ge": 16.1, "Bi": 26.2}}, "ground_state": {"method": "r²SCAN", "program": "our DFT code", "energy_above_hull_meV_per_atom": 140, "magnetic_order": "none"}, "run_times": {"this_property": ["Our DFT code, r²SCAN single point with Bader charges (4 atoms, 2,560 k-points): 51 s on 4 vCPUs (Intel Xeon)."]}}